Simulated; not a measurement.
{"material": "In₀.₁₂₅Ga₀.₈₇₅N/In₀.₁₈₇₅Al₀.₈₁₂₅N on GaN(10−10)", "family": "junctions of wurtzite nitrides and oxides", "design": {"substrate": "GaN", "face": "10-10", "first": "In0.125Ga0.875N", "second": "In0.1875Al0.8125N"}, "junction": "In₀.₁₂₅Ga₀.₈₇₅N/In₀.₁₈₇₅Al₀.₈₁₂₅N on GaN(10−10)", "substrate": "GaN", "face": "10-10", "method": "VASP 6.6.1, with our DFT code for larger cells. Each layer is strained to the substrate's lattice and relaxed in r²SCAN+rVV10. Its band edges are HSE06's, plus the shift that spin–orbit coupling gives the valence edge in r²SCAN. In the first layer, the runs without and with the coupling were repeated with a tighter solver, and the shift is from those. A superlattice of the two, relaxed in r²SCAN, lines them up. An alloy's conduction edge is the centre of its lowest unfolded valley. For the second layer, our DFT code then relaxed the small cell and several random ones of 256 atoms in r²SCAN+rVV10, under the same strain, and calculated their levels in HSE06. The random cells' mean edges take the place of the small cell's. They are lined up with that cell by the mean potential at their atoms. The two programs' energies are matched at the small cell's highest filled and lowest empty levels, and our DFT code's unfolded weights are scaled to match VASP's in the small cell. The superlattice, the spin–orbit shift and the structures that are shown are the small cell's.", "check_against_measurements": {"summary": "Against ten measured wurtzite junctions, all with GaN or ZnO as one side, changes in the barrier for holes were worse than predicting none. That comes from ScAlN on GaN, which missed a second-hand value (Jin et al., 2020, as quoted by Lonergan et al., 2026) by 0.79 eV. Our DFT code gives the same barrier within 0.01, and the cause is unchecked. Scandium was left out of these rules after that was seen. The other nine missed by 0.07 on average, where their measured barriers average only 0.11 and none is over 0.25, so they miss the bar too. Of four barriers for electrons, two came out at about half the measured value, and one at over twice it. Larger barriers are unchecked, and the gaps weren't scored.", "properties": {"barrier for electrons": {"bar": "missed, with only four measured junctions against the six needed, which were 0.18 eV off on barriers that average 0.33", "least_change_taken_as_resolved": "0.35 eV"}, "barrier for holes": {"bar": "missed, with an error in a change of 0.25 eV, or 0.09 without one junction with scandium, where predicting no change has 0.17 and the bar is half of that", "least_change_taken_as_resolved": "0.35 eV"}}, "failed": {"barrier for holes, counting one junction with scandium, which was then left out of the family": "an error in a change of 0.25 eV, against a bar of 0.09 and 0.17 for predicting no change"}}, "limits": "The atoms are at rest and the interfaces abrupt. Each layer is taken as coherent and uniform, whether or not it could be grown so. This method's gaps are mostly too small, by up to about 0.3 eV in cubic III–V compounds, 0.5 in cubic II–VI ones and 0.9 in ZnO, so it can close a narrow gap that is really open. In the second layer, the small cell lines indium up in a chain, which tends to lift and split its top valence levels. That is why the edges are from larger cells. The splitting and the structures that are shown, the superlattice's too, have the chain, and aren't the random alloy's. The random cells' standard errors are only from the scatter between them, and their edges aren't known to have converged with their size. In the second layer, the highest level of some random cells is a tail state with little of Γ's weight, and their band itself lies lower. The alloy of the first layer has only its small cell. An alloy's small cell can split its top valence bands without any strain, which lifts its valence edge. The small cell also mixes the valleys, so the conduction edge can lie 0.3 eV or more above the cell's lowest level, and is then uncertain by about 0.1. The check against measurements was made without the larger cells or the tighter solver, so it doesn't test those steps.", "definition": "A barrier is the step in energy that a carrier meets in passing from the first layer into the second, as the mean of the superlattice's two interfaces. For electrons it is the second layer's conduction edge less the first's, and for holes the first layer's valence edge less the second's.", "barriers_eV": {"HSE06": {"electrons": 0.524, "holes": 0.492}, "HSE06 with spin–orbit coupling": {"electrons": 0.524, "holes": 0.495}}, "alignment_as_calculated": "of type I, with both carriers in the first layer", "first_layer": {"material": "In0.125Ga0.875N", "cell": "one special quasirandom structure of 32 atoms", "unstrained_a_by_Vegards_law_A": 3.227, "mean_strain_in_plane_percent": -1.34, "strain_along_growth_axis_percent": 0.98, "mean_tensile_stress_in_plane_GPa": -5.3, "mean_bond_lengths_A": {"Ga–N": 1.946, "In–N": 2.091}, "band_gap_eV": {"HSE06": 2.783, "HSE06 with spin–orbit coupling": 2.784}, "HSE06_valleys_above_conduction_edge_eV": {"Γ": [0.0], "U": [2.37, 2.46, 2.37], "M": [3.15, 3.55, 3.15], "K": [3.44]}, "r2SCAN_splitting_of_top_two_valence_bands_by_strain_and_the_cells_low_symmetry_eV": 0.09, "structure_before_relaxing": {"cell_A": [[10.362, 0.0, 0.0], [0.0, 6.364, 0.0], [0.0, -3.182, 5.635]], "symbols": ["In", "N", "Ga", "N", "Ga", "N", "In", "N", "Ga", "N", "Ga", "N", "Ga", "N", "Ga", "N", "Ga", "N", "Ga", "N", "Ga", "N", "Ga", "N", "Ga", "N", "Ga", "N", "Ga", "N", "Ga", "N"], "positions_A": [[1.295, 0.0, 1.878], [3.238, 0.0, 1.878], [3.886, 1.591, 0.939], [0.648, 1.591, 0.939], [1.295, -1.591, 4.696], [3.238, -1.591, 4.696], [3.886, 0.0, 3.756], [0.648, 0.0, 3.756], [1.295, 3.182, 1.878], [3.238, 3.182, 1.878], [3.886, 4.773, 0.939], [0.648, 4.773, 0.939], [1.295, 1.591, 4.696], [3.238, 1.591, 4.696], [3.886, 3.182, 3.756], [0.648, 3.182, 3.756], [6.476, 0.0, 1.878], [8.419, 0.0, 1.878], [9.067, 1.591, 0.939], [5.829, 1.591, 0.939], [6.476, -1.591, 4.696], [8.419, -1.591, 4.696], [9.067, 0.0, 3.756], [5.829, 0.0, 3.756], [6.476, 3.182, 1.878], [8.419, 3.182, 1.878], [9.067, 4.773, 0.939], [5.829, 4.773, 0.939], [6.476, 1.591, 4.696], [8.419, 1.591, 4.696], [9.067, 3.182, 3.756], [5.829, 3.182, 3.756]]}, "structure_after_relaxing": {"cell_A": [[10.362, 0.0, 0.0], [0.0, 6.364, 0.0], [0.0, -3.182, 5.644]], "symbols": ["In", "N", "Ga", "N", "Ga", "N", "In", "N", "Ga", "N", "Ga", "N", "Ga", "N", "Ga", "N", "Ga", "N", "Ga", "N", "Ga", "N", "Ga", "N", "Ga", "N", "Ga", "N", "Ga", "N", "Ga", "N"], "positions_A": [[1.257, -0.0, 1.882], [3.356, -0.0, 1.784], [3.91, 1.598, 0.923], [0.583, 1.696, 0.879], [1.242, -1.6, 4.724], [3.18, -1.683, 4.78], [3.922, 0.0, 3.783], [0.6, 0.0, 3.869], [1.284, 3.182, 1.872], [3.254, 3.182, 1.893], [3.91, 4.765, 0.923], [0.583, 4.668, 0.879], [1.242, 1.6, 4.724], [3.18, 1.683, 4.78], [3.854, 3.182, 3.774], [0.648, 3.182, 3.734], [6.509, 0.0, 1.859], [8.462, 0.0, 1.884], [9.026, 1.614, 0.931], [5.864, 1.597, 0.916], [6.507, -1.613, 4.706], [8.437, -1.611, 4.714], [9.019, -0.0, 3.779], [6.028, -0.0, 3.747], [6.459, 3.182, 1.891], [8.397, 3.182, 1.906], [9.026, 4.75, 0.931], [5.864, 4.767, 0.916], [6.507, 1.613, 4.706], [8.437, 1.611, 4.714], [9.064, 3.182, 3.749], [5.817, 3.182, 3.752]]}}, "second_layer": {"material": "In0.1875Al0.8125N", "cell": "one special quasirandom structure of 32 atoms, and 12 random cells of 256 for its edges", "unstrained_a_by_Vegards_law_A": 3.184, "mean_strain_in_plane_percent": 0.66, "strain_along_growth_axis_percent": -0.38, "mean_tensile_stress_in_plane_GPa": 2.2, "mean_bond_lengths_A": {"Al–N": 1.912, "In–N": 2.106}, "band_gap_eV": {"HSE06": 3.8, "HSE06 with spin–orbit coupling": 3.803}, "standard_errors_of_the_random_cells_mean_eV": {"valence_edge": 0.019, "conduction_edge": 0.006, "gap": 0.023}, "small_cells_HSE06_valleys_above_its_own_conduction_edge_eV": {"Γ": [0.0], "U": [1.66, 1.72, 1.66], "K": [2.1], "M": [2.5, 2.56, 2.5]}, "small_cells_r2SCAN_splitting_of_top_two_valence_bands_by_strain_and_its_low_symmetry_eV": 0.304, "small_cells_own_highest_level_above_the_valence_edge_eV": 0.227, "structure_before_relaxing": {"cell_A": [[10.362, 0.0, 0.0], [0.0, 6.364, 0.0], [0.0, -3.182, 5.493]], "symbols": ["In", "N", "Al", "N", "Al", "N", "Al", "N", "In", "N", "Al", "N", "Al", "N", "In", "N", "Al", "N", "Al", "N", "Al", "N", "Al", "N", "Al", "N", "Al", "N", "Al", "N", "Al", "N"], "positions_A": [[1.295, 0.0, 1.831], [3.238, 0.0, 1.831], [3.886, 1.591, 0.916], [0.648, 1.591, 0.916], [1.295, -1.591, 4.578], [3.238, -1.591, 4.578], [3.886, 0.0, 3.662], [0.648, 0.0, 3.662], [1.295, 3.182, 1.831], [3.238, 3.182, 1.831], [3.886, 4.773, 0.916], [0.648, 4.773, 0.916], [1.295, 1.591, 4.578], [3.238, 1.591, 4.578], [3.886, 3.182, 3.662], [0.648, 3.182, 3.662], [6.476, 0.0, 1.831], [8.419, 0.0, 1.831], [9.067, 1.591, 0.916], [5.829, 1.591, 0.916], [6.476, -1.591, 4.578], [8.419, -1.591, 4.578], [9.067, 0.0, 3.662], [5.829, 0.0, 3.662], [6.476, 3.182, 1.831], [8.419, 3.182, 1.831], [9.067, 4.773, 0.916], [5.829, 4.773, 0.916], [6.476, 1.591, 4.578], [8.419, 1.591, 4.578], [9.067, 3.182, 3.662], [5.829, 3.182, 3.662]]}, "structure_after_relaxing": {"cell_A": [[10.362, 0.0, 0.0], [0.0, 6.364, 0.0], [0.0, -3.182, 5.494]], "symbols": ["In", "N", "Al", "N", "Al", "N", "Al", "N", "In", "N", "Al", "N", "Al", "N", "In", "N", "Al", "N", "Al", "N", "Al", "N", "Al", "N", "Al", "N", "Al", "N", "Al", "N", "Al", "N"], "positions_A": [[1.328, -0.0, 1.825], [3.49, -0.0, 1.828], [3.978, 1.603, 0.889], [0.466, 1.575, 0.777], [1.21, -1.573, 4.594], [3.155, -1.462, 4.664], [3.906, 0.0, 3.705], [0.558, 0.0, 3.787], [1.275, 3.182, 1.809], [3.412, 3.182, 1.688], [3.978, 4.761, 0.889], [0.467, 4.789, 0.777], [1.21, 1.573, 4.594], [3.155, 1.462, 4.664], [3.928, 3.182, 3.711], [0.587, 3.182, 3.804], [6.457, 0.0, 1.836], [8.383, -0.0, 1.844], [8.971, 1.584, 0.902], [5.898, 1.594, 0.894], [6.527, -1.576, 4.572], [8.409, -1.579, 4.567], [9.015, 0.0, 3.674], [5.844, 0.0, 3.684], [6.52, 3.182, 1.812], [8.43, 3.182, 1.83], [8.971, 4.78, 0.902], [5.898, 4.77, 0.894], [6.527, 1.576, 4.572], [8.409, 1.579, 4.567], [9.007, 3.182, 3.682], [6.061, 3.182, 3.664]]}}, "superlattice_before_relaxing": {"cell_A": [[10.362, 0.0, 0.0], [0.0, 6.364, 0.0], [0.0, 0.0, 22.275]], "symbols": ["In", "N", "Ga", "N", "Ga", "N", "In", "N", "Ga", "N", "Ga", "N", "Ga", "N", "Ga", "N", "Ga", "N", "Ga", "N", "Ga", "N", "Ga", "N", "Ga", "N", "Ga", "N", "Ga", "N", "Ga", "N", "In", "N", "Ga", "N", "Ga", "N", "In", "N", "Ga", "N", "Ga", "N", "Ga", "N", "Ga", "N", "Ga", "N", "Ga", "N", "Ga", "N", "Ga", "N", "Ga", "N", "Ga", "N", "Ga", "N", "Ga", "N", "In", "N", "Al", "N", "Al", "N", "Al", "N", "In", "N", "Al", "N", "Al", "N", "In", "N", "Al", "N", "Al", "N", "Al", "N", "Al", "N", "Al", "N", "Al", "N", "Al", "N", "Al", "N", "In", "N", "Al", "N", "Al", "N", "Al", "N", "In", "N", "Al", "N", "Al", "N", "In", "N", "Al", "N", "Al", "N", "Al", "N", "Al", "N", "Al", "N", "Al", "N", "Al", "N", "Al", "N"], "positions_A": [[1.257, 6.364, 1.882], [3.356, 6.364, 1.784], [3.91, 1.598, 0.923], [0.583, 1.696, 0.879], [1.242, 4.764, 4.724], [3.18, 4.681, 4.78], [3.922, 0.0, 3.783], [0.6, 0.0, 3.869], [1.284, 3.182, 1.872], [3.254, 3.182, 1.893], [3.91, 4.765, 0.923], [0.583, 4.668, 0.879], [1.242, 1.6, 4.724], [3.18, 1.683, 4.78], [3.854, 3.182, 3.774], [0.648, 3.182, 3.734], [6.509, 0.0, 1.859], [8.462, 0.0, 1.884], [9.026, 1.614, 0.931], [5.864, 1.597, 0.916], [6.507, 4.751, 4.706], [8.437, 4.753, 4.714], [9.019, 6.364, 3.779], [6.028, 6.364, 3.747], [6.459, 3.182, 1.891], [8.397, 3.182, 1.906], [9.026, 4.75, 0.931], [5.864, 4.767, 0.916], [6.507, 1.613, 4.706], [8.437, 1.611, 4.714], [9.064, 3.182, 3.749], [5.817, 3.182, 3.752], [1.257, 3.182, 7.526], [3.356, 3.182, 7.428], [3.91, 4.78, 6.567], [0.583, 4.878, 6.523], [1.242, 1.582, 10.368], [3.18, 1.499, 10.424], [3.922, 3.182, 9.427], [0.6, 3.182, 9.513], [1.284, -0.0, 7.516], [3.254, 6.364, 7.537], [3.91, 1.583, 6.567], [0.583, 1.486, 6.523], [1.242, 4.782, 10.368], [3.18, 4.865, 10.424], [3.854, 0.0, 9.417], [0.648, 0.0, 9.378], [6.509, 3.182, 7.503], [8.462, 3.182, 7.528], [9.026, 4.796, 6.575], [5.864, 4.779, 6.56], [6.507, 1.569, 10.35], [8.437, 1.571, 10.358], [9.019, 3.182, 9.423], [6.028, 3.182, 9.391], [6.459, 0.0, 7.535], [8.397, -0.0, 7.55], [9.026, 1.568, 6.575], [5.864, 1.585, 6.56], [6.507, 4.795, 10.35], [8.437, 4.793, 10.358], [9.064, 6.364, 9.393], [5.817, -0.0, 9.396], [1.328, 6.364, 13.113], [3.49, 0.0, 13.115], [3.978, 1.603, 12.176], [0.466, 1.575, 12.065], [1.21, 4.791, 15.882], [3.155, 4.902, 15.952], [3.906, 0.0, 14.993], [0.558, 0.0, 15.075], [1.275, 3.182, 13.097], [3.412, 3.182, 12.975], [3.978, 4.761, 12.176], [0.467, 4.789, 12.065], [1.21, 1.573, 15.882], [3.155, 1.462, 15.952], [3.928, 3.182, 14.998], [0.587, 3.182, 15.091], [6.457, 0.0, 13.124], [8.383, 0.0, 13.132], [8.971, 1.584, 12.19], [5.898, 1.594, 12.182], [6.527, 4.788, 15.86], [8.409, 4.785, 15.854], [9.015, 0.0, 14.961], [5.844, 0.0, 14.971], [6.52, 3.182, 13.1], [8.43, 3.182, 13.118], [8.971, 4.78, 12.19], [5.898, 4.77, 12.182], [6.527, 1.576, 15.86], [8.409, 1.579, 15.854], [9.007, 3.182, 14.97], [6.061, 3.182, 14.952], [1.328, 3.182, 18.607], [3.49, 3.182, 18.609], [3.978, 4.785, 17.67], [0.466, 4.757, 17.559], [1.21, 1.609, 21.376], [3.155, 1.72, 21.446], [3.906, 3.182, 20.487], [0.558, 3.182, 20.569], [1.275, 6.364, 18.59], [3.412, 0.0, 18.469], [3.978, 1.579, 17.67], [0.467, 1.607, 17.559], [1.21, 4.755, 21.376], [3.155, 4.644, 21.446], [3.928, 0.0, 20.492], [0.587, 0.0, 20.585], [6.457, 3.182, 18.618], [8.383, 3.182, 18.626], [8.971, 4.766, 17.684], [5.898, 4.776, 17.676], [6.527, 1.606, 21.354], [8.409, 1.603, 21.348], [9.015, 3.182, 20.455], [5.844, 3.182, 20.465], [6.52, 0.0, 18.594], [8.43, 0.0, 18.611], [8.971, 1.598, 17.684], [5.898, 1.588, 17.676], [6.527, 4.758, 21.354], [8.409, 4.761, 21.348], [9.007, 0.0, 20.464], [6.061, 0.0, 20.446]]}, "superlattice_after_relaxing": {"cell_A": [[10.362, 0.0, 0.0], [0.0, 6.364, 0.0], [0.0, 0.0, 22.275]], "symbols": ["In", "N", "Ga", "N", "Ga", "N", "In", "N", "Ga", "N", "Ga", "N", "Ga", "N", "Ga", "N", "Ga", "N", "Ga", "N", "Ga", "N", "Ga", "N", "Ga", "N", "Ga", "N", "Ga", "N", "Ga", "N", "In", "N", "Ga", "N", "Ga", "N", "In", "N", "Ga", "N", "Ga", "N", "Ga", "N", "Ga", "N", "Ga", "N", "Ga", "N", "Ga", "N", "Ga", "N", "Ga", "N", "Ga", "N", "Ga", "N", "Ga", "N", "In", "N", "Al", "N", "Al", "N", "Al", "N", "In", "N", "Al", "N", "Al", "N", "In", "N", "Al", "N", "Al", "N", "Al", "N", "Al", "N", "Al", "N", "Al", "N", "Al", "N", "Al", "N", "In", "N", "Al", "N", "Al", "N", "Al", "N", "In", "N", "Al", "N", "Al", "N", "In", "N", "Al", "N", "Al", "N", "Al", "N", "Al", "N", "Al", "N", "Al", "N", "Al", "N", "Al", "N"], "positions_A": [[1.255, 6.364, 1.853], [3.366, 6.364, 1.693], [3.909, 1.654, 0.9], [0.595, 1.717, 0.885], [1.245, 4.767, 4.714], [3.188, 4.693, 4.777], [3.908, 0.0, 3.727], [0.61, -0.0, 3.846], [1.283, 3.182, 1.904], [3.255, 3.182, 1.937], [3.909, 4.71, 0.9], [0.595, 4.647, 0.885], [1.245, 1.597, 4.714], [3.188, 1.671, 4.777], [3.866, 3.182, 3.795], [0.643, 3.182, 3.748], [6.504, -0.0, 1.821], [8.465, -0.0, 1.861], [9.029, 1.626, 0.919], [5.876, 1.605, 0.861], [6.504, 4.758, 4.692], [8.435, 4.759, 4.708], [9.024, 6.364, 3.762], [6.018, 6.364, 3.715], [6.459, 3.182, 1.875], [8.396, 3.182, 1.908], [9.029, 4.738, 0.919], [5.876, 4.759, 0.861], [6.504, 1.606, 4.692], [8.435, 1.605, 4.708], [9.06, 3.182, 3.751], [5.824, 3.182, 3.741], [1.258, 3.182, 7.512], [3.364, 3.182, 7.453], [3.915, 4.78, 6.57], [0.581, 4.873, 6.504], [1.245, 1.547, 10.328], [3.203, 1.462, 10.482], [3.893, 3.182, 9.475], [0.625, 3.182, 9.509], [1.285, 0.0, 7.477], [3.255, 6.364, 7.532], [3.915, 1.584, 6.57], [0.581, 1.491, 6.504], [1.245, 4.817, 10.329], [3.203, 4.902, 10.482], [3.857, 0.0, 9.407], [0.647, -0.0, 9.31], [6.505, 3.182, 7.512], [8.463, 3.182, 7.54], [9.023, 4.794, 6.573], [5.867, 4.778, 6.552], [6.506, 1.567, 10.353], [8.433, 1.567, 10.379], [9.029, 3.182, 9.444], [6.007, 3.182, 9.401], [6.461, -0.0, 7.529], [8.396, 0.0, 7.546], [9.023, 1.57, 6.573], [5.867, 1.586, 6.552], [6.506, 4.797, 10.353], [8.433, 4.797, 10.379], [9.059, 6.364, 9.393], [5.818, -0.0, 9.39], [1.336, 6.364, 13.136], [3.487, -0.0, 13.183], [3.981, 1.55, 12.195], [0.456, 1.547, 12.059], [1.215, 4.792, 15.897], [3.159, 4.892, 15.957], [3.911, -0.0, 15.028], [0.555, 0.0, 15.094], [1.258, 3.182, 13.064], [3.398, 3.182, 12.908], [3.981, 4.814, 12.195], [0.456, 4.817, 12.059], [1.215, 1.572, 15.897], [3.159, 1.472, 15.957], [3.911, 3.182, 14.959], [0.596, 3.182, 15.087], [6.462, 0.0, 13.16], [8.38, -0.0, 13.152], [8.968, 1.57, 12.199], [5.887, 1.589, 12.238], [6.526, 4.785, 15.872], [8.411, 4.781, 15.861], [9.016, -0.0, 14.975], [5.849, 0.0, 14.998], [6.525, 3.182, 13.117], [8.436, 3.182, 13.117], [8.968, 4.794, 12.199], [5.887, 4.775, 12.238], [6.526, 1.579, 15.872], [8.411, 1.583, 15.861], [9.012, 3.182, 14.973], [6.052, 3.182, 14.962], [1.332, 3.182, 18.623], [3.491, 3.182, 18.588], [3.977, 4.786, 17.672], [0.473, 4.764, 17.581], [1.215, 1.644, 21.42], [3.133, 1.755, 21.383], [3.918, 3.182, 20.444], [0.537, 3.182, 20.577], [1.267, 6.364, 18.648], [3.407, -0.0, 18.481], [3.977, 1.578, 17.672], [0.473, 1.6, 17.581], [1.215, 4.72, 21.42], [3.133, 4.609, 21.383], [3.924, 0.0, 20.517], [0.58, 0.0, 20.676], [6.459, 3.182, 18.611], [8.382, 3.182, 18.618], [8.975, 4.767, 17.688], [5.898, 4.778, 17.683], [6.522, 1.612, 21.344], [8.406, 1.609, 21.323], [9.011, 3.182, 20.437], [5.848, 3.182, 20.451], [6.52, 0.0, 18.6], [8.434, -0.0, 18.62], [8.975, 1.597, 17.688], [5.898, 1.586, 17.683], [6.522, 4.752, 21.344], [8.406, 4.755, 21.323], [9.007, -0.0, 20.474], [6.058, 0.0, 20.451]]}, "run_times": ["r²SCAN+rVV10 relaxation of the 32-atom cell in our DFT code (32 atoms): 14 s on 16 vCPUs (Intel Xeon).", "HSE06 levels of the 32-atom cell in our DFT code (32 atoms): 29 s on 16 vCPUs (Intel Xeon).", "r²SCAN+rVV10 relaxation of a random cell of 256 atoms in our DFT code, 12 runs (256 atoms): 93 to 431 s each on 32 vCPUs (AMD EPYC, Intel Xeon).", "HSE06 levels of a random cell of 256 atoms in our DFT code, 6 runs (256 atoms): 80 to 295 s each on 32 vCPUs (AMD EPYC, Intel Xeon).", "HSE06 levels of a random cell of 256 atoms in our DFT code, 6 runs (256 atoms): 13 to 19 s each on one H100."]}